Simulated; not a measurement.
{"formula": "K2Li2NpSe4", "space_group": "C2/m", "property": "magnetic ordering temperature, exchange couplings and magnons", "method": {"name": "r²SCAN linear response, with a classical Monte Carlo", "program": "The DFT code and UppASD 6.0.2", "known_error": "Our tests had too few crystals with such spins to give its error."}, "notes": ["These values belong to the calculated collinear order, which may well not be the real one, and another order would have others.", "The spins are turned slightly, with all the electrons free to relax, and the energy is mapped on E = −Σ J e·e over pairs of unit vectors, so a positive J favours parallel spins.", "The response is on a k-mesh of 48 points, with 192 empty bands and a smearing of 0.05 eV.", "The Curie–Weiss temperature is much rougher than an ordering temperature, and can have the wrong sign where couplings compete.", "With the same couplings, quantum spins S would have mean-field and Curie–Weiss temperatures (S + 1)/S times as large as these classical ones.", "The remaining notes are on the crystal's structure and ground state.", "A partly filled 5f shell has several states in r²SCAN, and a calculation can end in one that is up to 0.1 eV per atom above the lowest, with another gap and another ranking of the magnetic orders.", "The ground state's moments on neptunium are the spins alone, without the orbital moments that spin–orbit coupling brings. The real moments on neptunium, and their order, may be quite different, or they may vanish.", "r²SCAN puts the filled 5f levels of neptunium too high and the empty ones too low, so the real gap may be much wider than r²SCAN's.", "With spin–orbit coupling a gap in r²SCAN+rVV10 is usually too narrow, so it needn't be nearer the real one than the gap without.", "r²SCAN+rVV10 can choose the wrong magnetic order, or give one to a crystal that really has none."], "caution": "Some of these results are doubtful; see the notes after them.", "values": {"neel_temperature_K": null}, "structure": {"cell": {"a": 15.249, "b": 4.211, "c": 7.707, "beta": 110.53}, "sites": [["K", "4i", 0.1377, 0, 0.5623], ["Li", "4i", 0.317, 0, 0.0108], ["Np", "2a", 0, 0, 0], ["Se", "4i", 0.1965, 0, 0.1776], ["Se", "4i", 0.4836, 0, 0.2378]], "relaxed_in": "r²SCAN+rVV10", "starting_structure": "a calculated one from the Alexandria database"}, "ground_state": {"method": "r²SCAN+rVV10", "program": "dft", "energy_above_hull_meV_per_atom": 0, "magnetic_order": "antiferromagnetic"}, "notes_on_the_results": {"notes": ["Because of the f moments of Np, none of the figures below is given as a value.", "In this calculation it is an insulator. Its spins are Np 3.00 μB, with what they induce around them. Spin–orbit coupling is left out, and the functional describes the f moments of Np badly, so what follows may be far from the truth.", "The chief couplings in meV, each with the first atom's number of such neighbours and how their spins lie: Np–Np +2.56 (2 at 4.21 Å, opposed), −0.35 (2 at 7.71 Å, opposed), −0.11 (4 at 7.91 Å, half opposed), −0.56 (2 at 8.42 Å, parallel).", "All of one atom's couplings add up to: Np −5.25 meV. In such a sum each counts as positive where it favours this order. The model fades them out between 7 and 14 Å, and each sum is of the faded ones, though the chief couplings are given whole. In the model, parallel spins lie 4.2 meV per spin below this order, with the structure held.", "Cooled in UppASD, the model ends in another collinear order, 5.2 meV per spin below this order. In that state the Np–Np pairs at 4.21 Å that are opposed in this order have a mean cosine of +1.00, and the Np–Np pairs at 7.91 Å that are parallel in this order have a mean cosine of −1.00.", "In a classical Monte Carlo (UppASD) the cooled state orders at 7.9 K, against 19 K in mean field. That state isn't the collinear order that was calculated. Couplings from small turns may not hold so far from the calculated order, so they suggest only that turning some spins would lower it. The Curie–Weiss temperature is +12 K for these classical spins.", "In our tests this response put near neighbours' couplings up to about 4 meV too far in favour of the order that it started from. With couplings as weak as these, that can decide whether the order is stable, and raise its temperature and its magnons' energies and speeds."]}, "run_times": {"this_property": ["r²SCAN single point (18 atoms, 36 k-points, spin-polarised, light settings): 2.8 min on 16 vCPUs (Intel Xeon).", "r²SCAN single point with exchange couplings (18 atoms, 48 k-points, spin-polarised): 6.4 min on 32 vCPUs (Intel Xeon).", "UppASD, classical Heisenberg Monte Carlo temperature scan with the model's ground state (2 spins and 44 couplings per cell, supercells of some thousands of spins): 29 s on 16 vCPUs (Intel Xeon).", "Together these used 4.3 vCPU-hours."]}}